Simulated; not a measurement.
{"formula": "Ca3Ni4Ga4", "space_group": "I-43m", "property": "optical response and colour of a metal", "method": {"name": "r²SCAN", "program": "dft", "known_error": "In our tests on 21 metals, its reflectance near 633 nm missed the measured one by 4 percentage points in the median, but by 19 to 28 in copper, TiN and AuAl₂, and in an earlier test by 38 in VN."}, "notes": ["The spectrum is that of independent particles, without local fields or spin–orbit coupling. The free electrons' damping isn't calculated, but taken as 0.1 eV. The transitions between bands are smeared by 0.1 eV, and their lifetimes, which would smooth peaks and dips, are left out.", "A reflectance is a flat surface's at normal incidence, and the colour is that of its mirror reflection in daylight. They and ε are means over polarisations. The film is free-standing and has that mean ε, and the sunlight is AM1.5G. The sphere is far smaller than the wavelength, and a value for a range is a mean over photon energy.", "The lowest plasmon is taken as the first energy at which ε₁ rises through zero with an ε₂ under 2, or under 5 if that zero is sharp. The strongest peak of energy loss can lie far higher. Over 8 eV ε₁ often grazes zero, so the plasmon can be many eV wide, and another zero could have counted. Its energy hasn't been tested against measurement."], "structure": {"cell": {"a": 7.326}, "sites": [["Ca", "6b", 0, 0.5, 0.5], ["Ni", "8c", 0.1226, 0.1226, 0.1226], ["Ga", "8c", 0.3053, 0.3053, 0.3053]], "relaxed_in": "r²SCAN", "starting_structure": "a calculated one from the Materials Project"}, "values": {"unscreened_plasma_energy_of_free_electrons_eV": 2.87, "lowest_plasmon_eV": 13.24, "interband_onset_eV": null, "reflectance_percent": {"450 nm": 48, "550 nm": 50, "633 nm": 51, "650 nm": 50}, "permittivity_at_633_nm": {"ε1": -1.9, "ε2": 14}, "interband_ε2": {"0.5 eV": 85, "0.75 eV": 73, "1 eV": 38, "1.25 eV": 27, "1.5 eV": 18, "2 eV": 14, "3 eV": 9.1, "5 eV": 5.4}, "plasmonic_quality_−ε1/ε2_at_633_nm": 0.13, "colour_CIELAB": {"L*": 76, "a*": 1, "b*": 3, "C*": 3}, "sunlight_absorbed_by_an_opaque_piece_percent": 41, "daylight_through_a_10_nm_film_percent": 33, "absorption_of_a_small_sphere_in_water_um2_per_um3": {"400 to 700 nm": 23, "700 to 1350 nm": 6.6}, "mean_interband_ε2_from_800_to_2500_nm": 46}, "ground_state": {"method": "r²SCAN", "program": "dft", "energy_above_hull_meV_per_atom": 0, "magnetic_order": "none"}, "notes_on_the_results": {"notes": ["The mean ε₁ first rises through zero at 0.31 eV, but with an ε₂ of 95 that is too damped to count as a plasmon. The lowest zero that is sharp, or has little loss, is the plasmon at 13.24 eV.", "Up to 8 eV, the mean ε₂ of the transitions between bands has local peaks of 87 at 0.6 eV and 5.7 at 5.7 eV. It is already over 1 at 0.3 eV, the lowest energy that is looked at, so no onset is given. A clear window, in which it stays under 1 just above the plasmon, is looked for only where the plasmon lies under 5 eV.", "The absorption of a small sphere of it in water has no strong, clear peak between 0.5 and 5 eV, but rises to 98 μm² per μm³ by 5 eV. The sphere's plasmon needs ε₁ near −3.5 and a small ε₂."]}, "run_times": {"this_property": ["r²SCAN single point with independent-particle optics (11 atoms, 7×7×7 k-mesh, 93 empty bands): 11 min on 4 vCPUs (AMD EPYC)."]}}